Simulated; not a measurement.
{"formula": "CsLiPaSe3", "space_group": "Cmcm", "property": "orbital make-up of the electronic states", "method": {"name": "r²SCAN+rVV10, with Löwdin's projections of the states", "program": "our DFT code", "known_error": "In our tests on 61 crystals, our DFT code and VASP agreed within 0.05 eV on a centre and 1 point on a share nine times in ten, but another choice of orbitals often changes a share by 10 to 60% of itself, and typically moves a centre by 0.1 eV, or by 0.3 for an early metal's d and 0.7 for a metal's p."}, "notes": ["Our DFT code projects the states on free atoms' orbitals, made orthogonal by Löwdin's method, and our own script averages over energy, so counts and shares are approximate.", "A shell's centre is the mean energy of the middle 80% of its filled states, over all its element's atoms, and its marks are the means around their 10% and 90% points. Its count includes its share of the bonds, so a formally empty shell has one too.", "Energies are from the valence-band top, and states are counted down to −12 eV, or −17 for Cs 5p, Pa 6d and Se 4p. A shell may have gaps between its marks, so its centre is a mean and needn't be a level. Weight in a distant band can pull a mark far out, and the centre too.", "In reality the 5f states of Pa are much changed by spin–orbit coupling and by correlation, which are left out, so their figures are only a rough guide.", "The shares of the highest filled and the lowest empty state are means over any states that are degenerate with them. Those within 0.3 eV can differ, since a flatter band nearby can outweigh that state.", "The rest of the states lies in shells that aren't named, such as most elements' outer s, or in no orbital, as between the atoms. Most metals' empty p shells aren't projected on, so their neighbours' counts and shares take in part of that weight.", "The empty d shell of Cs isn't projected on, so the other atoms' shares take in part of that weight.", "The d shell of Pa is wide enough to take in part of the neighbours' states, so its weight in the filled states can be too high.", "These states are calculated without spin–orbit coupling, which would split Cs 5p and Se 4p.", "The remaining notes are on the crystal's structure and ground state.", "Few compounds of Pa have been made, so a missing competing phase is likelier than usual.", "A partly filled 5f shell has several states in r²SCAN, and a calculation can end in one that is up to 0.1 eV per atom above the lowest, with another gap and another ranking of the magnetic orders.", "r²SCAN puts the filled 5f levels of protactinium too high and the empty ones too low, so the real gap may be much wider than r²SCAN's.", "With spin–orbit coupling a gap in r²SCAN+rVV10 is usually too narrow, so it needn't be nearer the real one than the gap without.", "r²SCAN+rVV10 can choose the wrong magnetic order, or give one to a crystal that really has none."], "caution": "The crystal's structure or ground state is in some doubt; see the notes after the results.", "values": {"filled_shells": {"Cs 5p": {"electrons_per_atom": 6.0, "centre_eV": -9.13, "lower_mark_eV": -9.4, "upper_mark_eV": -9.0}, "Pa 6d": {"electrons_per_atom": 2.4, "centre_eV": null, "lower_mark_eV": null, "upper_mark_eV": -2.7}, "Pa 5f": {"electrons_per_atom": 1.8, "centre_eV": -1.01, "lower_mark_eV": -2.8, "upper_mark_eV": 0.0}, "Se 4p": {"electrons_per_atom": 4.7, "centre_eV": -2.93, "lower_mark_eV": -4.1, "upper_mark_eV": -2.1}}, "shares_within_0.3_eV_of_the_valence_band_top_percent": {"Pa 5f": 99}, "shares_within_0.3_eV_of_the_conduction_band_bottom_percent": {"Pa 5f": 83, "Pa 6d": 7, "Se 4p": 5, "the rest": 5}, "shares_of_the_highest_filled_state_percent": {"Pa 5f": 99}, "shares_of_the_lowest_empty_state_percent": {"Pa 5f": 81, "Pa 6d": 12, "Se 4p": 3, "the rest": 4}}, "structure": {"cell": {"a": 4.282, "b": 15.323, "c": 11.085}, "sites": [["Cs", "4c", 0, 0.2606, 0.25], ["Li", "4c", 0, 0.5406, 0.25], ["Pa", "4a", 0, 0, 0], ["Se", "4c", 0, 0.9512, 0.25], ["Se", "8f", 0, 0.3799, 0.5495]], "relaxed_in": "r²SCAN+rVV10", "starting_structure": "a calculated one from the Open Quantum Materials Database"}, "ground_state": {"method": "r²SCAN+rVV10", "program": "our DFT code", "energy_above_hull_meV_per_atom": 0, "magnetic_order": "antiferromagnetic"}, "notes_on_the_results": {"notes": ["Part of Pa 6d lies far down, among the s bands, which pull its lower mark down to −13.1 eV, and can pull its centre too, which comes out at −4.70 eV, so neither is given as a value.", "The highest energy at which Cs 5p holds most of the states is −8.88 eV, and the next band begins 4.15 eV above that.", "The remaining notes are on the crystal's structure and ground state.", "The ground state's moments on protactinium are the spins alone, without the orbital moments that spin–orbit coupling brings. The real moments on protactinium, and their order, may be quite different, or they may vanish.", "The ground state's band edges weren't searched for again with spin–orbit coupling, so its gap with that may be too wide."]}, "run_times": {"this_property": ["Our DFT code, r²SCAN+rVV10 single point with density of states (24 atoms, 48 k-points, 280-point k-mesh for the density of states, spin-polarised): 4.4 min on 16 vCPUs (Intel Xeon)."]}}